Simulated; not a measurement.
{"formula": "Sr2V2O7", "space_group": "C2/m", "property": "point defect", "of": {"defect": "Li on Sr's site"}, "method": {"name": "r²SCAN supercell at one k-point, searched from several starting structures in PBEsol, corrected for its size, and set against HSE06's band edges", "program": "VASP 6.6.1, with our DFT code for the band edges and the permittivity, and pydefect 0.10.1 for the correction", "known_error": "Twenty-four acceptors' levels were 0.26 eV from measured ones on average, and mostly too deep; formation energies were 0.5 eV off for Schottky and Frenkel pairs, nearly all in halides, and a like calculation of neutral oxygen vacancies was 0.8 eV off."}, "notes": ["Charges from +1 to −1 were calculated, in a supercell of 55 atoms whose images lie 9.7 Å apart. There, at one mean-value k-point, away from Γ, VASP relaxed eight defect structures with PBEsol, and then, with r²SCAN, the best at each charge that the defect held. A relaxation stops, often at its first step in the second functional, once it is predicted to gain under 4 meV more in the first or 8 meV in the second, and that gain is counted. One that runs out of steps may have up to 50 meV left. The size correction (after Kumagai and Oba) uses a static permittivity of 7.9 to 9.2 by axis.", "Only the nearest neighbours are listed, so longer bonds may be left out.", "The remaining notes are on the crystal's structure and ground state.", "In our tests on thirteen oxides of pentavalent V, the gap in r²SCAN was from 13% narrower than the measured one to 30% wider, and more often wider."], "caution": "Some of these results are doubtful; see the notes after them.", "structure": {"cell": {"a": 7.604, "b": 9.711, "c": 4.994, "beta": 101.29}, "sites": [["Sr", "4g", 0, 0.3012, 0], ["V", "4i", 0.2186, 0, 0.4168], ["O", "2c", 0, 0, 0.5], ["O", "4i", 0.3717, 0, 0.7096], ["O", "8j", 0.2408, 0.143, 0.2331]], "relaxed_in": "r²SCAN", "starting_structure": "a calculated one from the Alexandria database"}, "values": {"stable_charges": null, "transition_levels": null, "formation_energy_with_fermi_level_at_valence_band_top_eV": null, "formation_energy_with_fermi_level_in_mid_gap_eV": null}, "ground_state": {"method": "r²SCAN", "program": "our DFT code", "energy_above_hull_meV_per_atom": 26, "magnetic_order": "none"}, "notes_on_the_results": {"notes": ["The band edges are HSE06's, by our DFT code, 4.9 eV apart. Aligned by the mean electrostatic potential, HSE06's valence-band top lies 0.70 eV below r²SCAN's, and its conduction-band bottom 0.53 eV above r²SCAN's, whose gap is 3.66 eV with the supercell's settings. Unless it is said below, a deep level stays put while those edges move, so its depth changes by that edge's shift.", "The defect's levels aren't settled, since at a charge of +1 the whole cell rearranged. Started from the same rearrangement, the perfect supercell gains nothing that matters in PBEsol, so the rearrangement is the defect's own, and reaches too far for this cell.", "The study goes on without counting those runs of the defect, so none of the numbers below is settled. That leaves no calculated state at a charge of +1, though one there may be stable. It may lie far lower, so any formation energy below may be far too high, and any charge beyond those that were calculated is a guess. As the Fermi level rises through the gap, the defect's charge goes from 0 to −1. (0/−1) lies 1.26 eV above the valence-band top and 3.64 eV below the conduction-band bottom: its hole traps itself on a single O (one with 1 Sr and 1 V neighbours). That comes from the closed shell's own orbital, counted from the band edge, which avoids the self-interaction that spreads such a carrier. This level moves with that edge, so HSE06's shift is no part of its depth.", "At a charge of −1, it has 3 O at 2.00 to 2.12 Å, where Sr had 6 O at 2.50 to 2.54 Å (of which 3 O are now 2.74 to 3.05 Å away), and lies 0.7 Å off the site. At a charge of 0 the defect has the trapped hole. 64% of its orbital is on one O, with 30% in all on two more O nearby. The first O's bond to V, of 1.67 Å, lengthens by 0.08 Å, and its bond to Sr, of 2.48 Å, lengthens by 0.16 Å.", "Formation energy, not settled: 1.13 eV with the Fermi level in mid-gap (2.32 eV at the valence-band top and −1.32 eV at the conduction-band bottom), under the conditions of growth that favour the defect most, with chemical potentials, counted from the elements at 0 K, of −3.31 eV for Li and −6.59 eV for Sr, in equilibrium with O₂ gas at 1000 K and 1 bar, solid SrV₂O₆ from the Materials Project and solid Li₃VO₄ from the Materials Project. Where the energy is below zero, the defect would form until it had moved the Fermi level.", "At a charge of 0 the defect can capture an electron from the conduction-band bottom, which frees 3.64 eV. Its luminescence isn't settled, since its levels aren't, so these numbers are only for information. The atoms then move, by 3.0 amu^½ Å in mass-weighted distance, and give 0.90 eV to phonons, so the emission peaks at 2.74 eV. Of that relaxation, 0.35 eV is the correction for the cell's size, mostly for the ions' polarisation beyond it. The motion and its forces are only those within the cell. By the forces that set off that motion, the phonons' mean energy is 81 meV, and so the Huang–Rhys factor is 11. That makes the band 0.63 eV wide at half its height in the cold, and 0.66 eV at 300 K. The two states' parabolas cross 2.1 eV up, which is the classical barrier to capture without light. Any error in HSE06's gap passes into these energies.", "At a charge of +1 at least one starting structure didn't settle, or rearranged the whole cell, and is left out.", "These further numbers aren't settled. A state at a charge of +1 isn't counted, since the whole cell rearranged. If it is counted, then by r²SCAN's own states, at +1 and −1, without the trapped one, (+1/−1) lies 0.98 eV above the valence-band top.", "The remaining notes are on the crystal's structure and ground state.", "The crystal lies 26 meV per atom above another structure of this formula, in space group P4_1."]}, "run_times": {"this_property": ["Our DFT code, r²SCAN single point (11 atoms, 48 k-points): 9 s on 4 vCPUs (AMD EPYC).", "Our DFT code, HSE06 single point with band energies (11 atoms, 36 k-points, bands at 4 k-points): 41 s on 16 vCPUs (AMD EPYC).", "Our DFT code, r²SCAN single point with band energies (11 atoms, 135 k-points, bands at 4 k-points): 10 s on 4 vCPUs (AMD EPYC).", "Our DFT code, r²SCAN DFPT Γ-point phonons, permittivity and Born charges with their ground state (11 atoms, 48 k-points, further k-points of its own for the field's response): 23 s on 16 vCPUs (AMD EPYC).", "pydefect, finite-size charge corrections, 16 runs: 2 to 3 s each on 4 vCPUs, summing to 36 s.", "Its runs, timed or not, include those on the perfect crystal, and any on an element, but not those behind its hull of competing phases."]}}